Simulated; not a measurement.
{"formula": "RbCoNpS3", "space_group": "P2_1/m", "property": "refractive index and optical absorption", "method": {"name": "r²SCAN+rVV10 by independent particles, moved to HSE06's gap, without excitons, local fields, phonons or spin–orbit coupling", "program": "dft", "known_error": "We have no test on magnets, and in our tests on 54 other crystals with direct gaps over 1.2 eV, it missed the refractive index measured below the gap by 3% on average."}, "notes": ["Spin–orbit coupling, which is left out, splits a partly filled f shell, and may change the gap and this spectrum markedly.", "HSE06 can open a false gap in a magnetic chalcogenide, pnictide or intermetallic compound of V, Cr, Fe, Co or Ni that is really a metal, or make a real gap far too wide: in one of our tests three times the measured one.", "The onsets share the error of HSE06's gap. We have no test on such magnets, and in our tests on four magnetic dioxides of actinides HSE06 missed the measured gap by 0.3 eV on average.", "The remaining notes are on the crystal's structure and ground state.", "A partly filled 5f shell has several states in r²SCAN, and a calculation can end in one that is up to 0.1 eV per atom above the lowest, with another gap and another ranking of the magnetic orders.", "The ground state's moments on neptunium are the spins alone, without the orbital moments that spin–orbit coupling brings. The real moments on neptunium, and their order, may be quite different, or they may vanish.", "r²SCAN puts the filled 5f levels of neptunium too high and the empty ones too low, so the real gap may be much wider than r²SCAN's.", "r²SCAN+rVV10 can choose the wrong magnetic order, or give one to a crystal that really has none."], "caution": "Some of these results are doubtful; see the notes after them.", "structure": {"cell": {"a": 9.014, "b": 3.956, "c": 9.221, "beta": 109}, "sites": [["Rb", "2e", 0.2057, 0.25, 0.2414], ["Co", "2e", 0.0765, 0.25, 0.5992], ["Np", "2e", 0.6789, 0.25, 0.1588], ["S", "2e", 0.1205, 0.25, 0.8581], ["S", "2e", 0.5365, 0.25, 0.8448], ["S", "2e", 0.8142, 0.25, 0.4653]], "relaxed_in": "r²SCAN+rVV10", "starting_structure": "a calculated one from the Alexandria database"}, "values": {"refractive_index_at_long_wavelengths": 3.0, "electronic_permittivity": 9.0, "refractive_index_at_589_nm": 2.36, "refractive_index_at_589_nm_by_polarisation": {"at 35° from c": 2.41, "at 29° from a": 2.32, "at 28° from b": 2.44}, "birefringence_at_long_wavelengths": 1.663, "birefringence_at_589_nm": 0.113, "abbe_number": null, "onset_of_direct_absorption_at_1_per_μm_eV": 0.89, "onset_above_band_gap_eV": 0.07, "onset_of_direct_absorption_at_10_per_μm_eV": 0.93, "direct_absorption_at_589_nm_per_μm": 14, "efficiency_of_an_ideal_solar_cell_0.5_μm_thick_by_direct_absorption_percent": 25.8}, "ground_state": {"method": "r²SCAN+rVV10", "program": "dft", "energy_above_hull_meV_per_atom": 18, "magnetic_order": "antiferromagnetic"}, "notes_on_the_results": {"notes": ["Every transition is moved up by 0.62 eV, which makes the least direct gap 0.89 eV, as in HSE06. The band gap in HSE06 is 0.83 eV, and without phonons nothing is absorbed between the two.", "The transition across r²SCAN+rVV10's least direct gap is weak: its Kane energy 2|p|²/m is 0.17 eV, as a mean over polarisations. No transition at that point up to 3.0 eV higher has a mean Kane energy of 1 eV. But absorption is strong just above that gap, so the transition across the least direct gap doesn't describe the edge.", "Some polarisation reaches 1 per μm at 0.89 eV, and at 1.69 eV all of them do, a spread of 0.80 eV. The first polarisation lies at 51° from c and the last at 35° from c, 85° apart.", "Up to 8 eV, the mean ε₂, smoothed by 0.1 eV, has peaks of 14 at 1.0 eV and 3.3 at 2.0 eV.", "Light of 589 nm lies above the direct gap, so the index there is the real part of a complex one, which we haven't tested and which can change fast with the wavelength. The mean index doesn't rise from 656 nm to 486, where it is 2.49 and 2.36, so it has no Abbe number.", "Sunlight (AM1.5G) offers 53.0 mA/cm² above the band gap of 0.83 eV, of which a film 500 nm thick on a mirror, with no reflection at its front, absorbs 51.7 by direct transitions. With only the radiative loss of a perfect absorber with that gap, a film's efficiency would be 25.8%. That is as uncertain as the absorption near the edge.", "The shift exceeds the gap that it corrects, so the strength of the absorption near the edge is uncertain. Where that absorption is strong, the index is uncertain too, even at long wavelengths. In a magnet one shift for all transitions is crude, and those within an ion's own shell, which colour many such crystals, are missing. Its magnetic order, with its orbitals, has less symmetry than the given structure, and so adds to any difference between polarisations. Domains, or warmth, would average that part out. With Np, spin–orbit coupling could lower the edge by anything from almost nothing to about 1.2 eV, and no value from this spectrum is corrected for that. If p, d or f levels of Np form a band edge, spin–orbit coupling mixes them, which can brighten a weak or forbidden transition, though not one that parity forbids, and can shrink the spread between polarisations. r²SCAN+rVV10 misplaces the f levels of Np, so the transitions from or to them are unreliable.", "The remaining notes are on the crystal's structure and ground state.", "In its magnetic order, a distortion shifts atoms by up to 0.02 Å, which is averaged out in the structure that is given."]}, "run_times": {"this_property": ["HSE06 single point with band energies, with its SCF unconverged, 2 runs (24 atoms, 12 k-points, bands at 6 k-points, spin-polarised): 2.8 to 3.1 min each on 32 vCPUs (Intel Xeon).", "PBEsol+U single point, 2 runs (24 atoms, 8 k-points, spin-polarised): 1.9 to 5.7 min each on 4 vCPUs (Intel Xeon).", "PBEsol+U search for the lowest filling of the orbitals (24 atoms, 8 k-points, spin-polarised, light settings): 17 min on 4 vCPUs (Intel Xeon).", "HSE06 single point with band energies, 2 runs (24 atoms, 12 k-points, spin-polarised): 61 min (bands at 6 k-points) and 68 min (bands at 7 k-points) on 32 vCPUs (Intel Xeon).", "r²SCAN+rVV10 single point with independent-particle optics, with its SCF unconverged, 2 runs (24 atoms, 200 k-points, spin-polarised): 14 min (180 empty bands) and 20 min (1 k-point for the optics, 99 empty bands) on 16 vCPUs (Intel Xeon).", "r²SCAN+rVV10 single point with independent-particle optics, 2 runs (24 atoms, 200 k-points, spin-polarised): 15 min (1 k-point for the optics, 99 empty bands) and 2.1 h (180 empty bands, k·p interpolation between the k-points) on 32 vCPUs.", "Together these used 157 vCPU-hours."]}}